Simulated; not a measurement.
{"formula": "CsGaS2", "space_group": "C2/c", "property": "infrared spectrum", "method": {"name": "r²SCAN+rVV10, from the harmonic vibrations at Γ and the Born charges, with the response to a field in r²SCAN", "program": "dft", "known_error": "In our tests of r²SCAN on 200 measured infrared and Raman lines of 41 crystals, half of the frequencies were within 1.6% and nine in ten within 7%, soft ones worst, but no intensity was compared with a measurement."}, "notes": ["By symmetry, the optical modes are 5Ag + 7Bg, seen in Raman spectra alone; and 4Au + 5Bu, seen in infrared spectra alone.", "Only a few kinds of bond are examined in naming a mode's motion, so it may also stretch others.", "The lines are at their harmonic, transverse frequencies. Stability away from Γ wasn't calculated. Intensities are areas, averaged over directions and for a mole of the formula as it's written. A relative one has the largest as 100, and is null where symmetry forbids the line. Brackets give the direction of the field that is absorbed. Only the main shares of the kinetic energy are given.", "The remaining notes are on the crystal's structure and ground state.", "A real form can lie above another if it is made at high pressure or temperature. DFT can also misrank two forms, as r²SCAN puts rutile above anatase, and hcp Co above bcc.", "The gap in r²SCAN+rVV10 is typically 20 to 30% too narrow, by our tests."], "structure": {"cell": {"a": 7.338, "b": 12.148, "c": 5.9, "beta": 113.45}, "sites": [["Cs", "4e", 0, 0.1443, 0.25], ["Ga", "4e", 0, 0.5033, 0.25], ["S", "8f", 0.1829, 0.3983, 0.0956]], "relaxed_in": "r²SCAN+rVV10", "starting_structure": "a measured one from the Crystallography Open Database"}, "values": {"infrared_active_lines": 9, "strongest_line_cm-1": 283, "its_intensity_km_per_mol": 517, "total_intensity_km_per_mol": 884, "highest_polar_longitudinal_frequency_cm-1": 381, "lines": [{"frequency_cm-1": 38, "symmetry": "Bg", "relative_intensity": null, "raman_active": true, "kinetic_energy": "Cs 82%, S 18%"}, {"frequency_cm-1": 51, "symmetry": "Bg", "relative_intensity": null, "raman_active": true, "kinetic_energy": "Cs 97%"}, {"frequency_cm-1": 58, "symmetry": "Ag", "relative_intensity": null, "raman_active": true, "kinetic_energy": "Cs 96%"}, {"frequency_cm-1": 60, "symmetry": "Bu (⊥ b)", "relative_intensity": 4, "raman_active": false, "kinetic_energy": "Cs 50%, Ga 27%, S 23%"}, {"frequency_cm-1": 70, "symmetry": "Bu (⊥ b)", "relative_intensity": 5, "raman_active": false, "kinetic_energy": "Cs 50%, Ga 26%, S 24%"}, {"frequency_cm-1": 73, "symmetry": "Au (∥ b)", "relative_intensity": 4, "raman_active": false, "kinetic_energy": "Cs 49%, Ga 31%, S 20%"}, {"frequency_cm-1": 86, "symmetry": "Bg", "relative_intensity": null, "raman_active": true, "kinetic_energy": "S 79%, Cs 20%"}, {"frequency_cm-1": 111, "symmetry": "Ag", "relative_intensity": null, "raman_active": true, "kinetic_energy": "Ga 78%, S 22%"}, {"frequency_cm-1": 118, "symmetry": "Bg", "relative_intensity": null, "raman_active": true, "kinetic_energy": "Ga 77%, S 22%"}, {"frequency_cm-1": 146, "symmetry": "Ag", "relative_intensity": null, "raman_active": true, "kinetic_energy": "S 94%"}, {"frequency_cm-1": 161, "symmetry": "Au (∥ b)", "relative_intensity": 3, "raman_active": false, "kinetic_energy": "S 92%"}, {"frequency_cm-1": 164, "symmetry": "Bu (⊥ b)", "relative_intensity": 3, "raman_active": false, "kinetic_energy": "S 88%"}, {"frequency_cm-1": 221, "symmetry": "Bg", "relative_intensity": null, "raman_active": true, "kinetic_energy": "Ga 66%, S 34%"}, {"frequency_cm-1": 283, "symmetry": "Bu (⊥ b)", "relative_intensity": 100, "raman_active": false, "kinetic_energy": "S 54%, Ga 46%", "motion": "stretches Ga–S"}, {"frequency_cm-1": 291, "symmetry": "Ag", "relative_intensity": null, "raman_active": true, "kinetic_energy": "S 79%, Ga 21%", "motion": "stretches Ga–S"}, {"frequency_cm-1": 291, "symmetry": "Bg", "relative_intensity": null, "raman_active": true, "kinetic_energy": "S 78%, Ga 22%", "motion": "stretches Ga–S"}, {"frequency_cm-1": 308, "symmetry": "Au (∥ b)", "relative_intensity": 0, "raman_active": false, "kinetic_energy": "S 100%", "motion": "stretches Ga–S"}, {"frequency_cm-1": 352, "symmetry": "Ag", "relative_intensity": null, "raman_active": true, "kinetic_energy": "S 100%", "motion": "stretches Ga–S"}, {"frequency_cm-1": 353, "symmetry": "Bu (⊥ b)", "relative_intensity": 28, "raman_active": false, "kinetic_energy": "S 64%, Ga 36%", "motion": "stretches Ga–S"}, {"frequency_cm-1": 360, "symmetry": "Au (∥ b)", "relative_intensity": 23, "raman_active": false, "kinetic_energy": "S 65%, Ga 35%", "motion": "stretches Ga–S"}, {"frequency_cm-1": 393, "symmetry": "Bg", "relative_intensity": null, "raman_active": true, "kinetic_energy": "S 66%, Ga 34%", "motion": "stretches Ga–S"}]}, "ground_state": {"method": "r²SCAN+rVV10", "program": "dft", "energy_above_hull_meV_per_atom": 26, "magnetic_order": "none"}, "notes_on_the_results": {"notes": ["The Born charges, as means over directions and each element's atoms, are 1.35 for Cs, 2.13 for Ga and −1.74 for S. A line's dipole needn't follow from the mean Born charges, since their principal values run from 1.33 to 3.50 for Ga and from −2.43 to −1.01 for S.", "The remaining notes are on the crystal's structure and ground state.", "The crystal lies 26 meV per atom above another structure of this formula, one from OQMD in space group C2/c too but with its atoms arranged differently."]}, "run_times": {"this_property": ["r²SCAN+rVV10 finite-difference Γ-point phonons with their ground state (8 atoms, 36 k-points): 28 s on 16 vCPUs (AMD EPYC).", "r²SCAN DFPT permittivity and Born charges with their ground state (8 atoms, 36 k-points, further k-points of its own for the field's response): 26 s on 4 vCPUs (Intel Xeon 6975P-C).", "Together these used 9.2 vCPU-minutes."]}}